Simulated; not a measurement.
{"formula": "K2LiAlP2", "space_group": "Ibam", "property": "refractive index and optical absorption", "method": {"name": "r²SCAN by independent particles, moved to HSE06's gap, without excitons, local fields, phonons or spin–orbit coupling", "program": "dft", "known_error": "In our tests on 54 crystals with direct gaps over 1.2 eV, it missed the refractive index measured below the gap by 3% on average, while Abbe numbers were about a quarter too high, and absorption near the edge was often only half the measured."}, "notes": ["The onsets share the error of HSE06's gap. In our tests on 150 semiconductors to which it gave 1 to 4 eV, HSE06 missed the measured gap by 0.3 eV on average, and was up to about 1 eV too narrow in ionic ones.", "Coordinates of k are in the reciprocal axes of the conventional cell.", "The remaining notes are on the crystal's structure and ground state.", "The gap in r²SCAN is typically 20 to 30% too narrow, by our tests."], "values": {"refractive_index_at_long_wavelengths": 2.39, "electronic_permittivity": 5.71, "refractive_index_at_589_nm": 2.59, "refractive_index_at_589_nm_by_polarisation": {"along a": 2.56, "along b": 2.55, "along c": 2.65}, "birefringence_at_long_wavelengths": 0.082, "birefringence_at_589_nm": 0.1, "abbe_number": 8.9, "onset_of_direct_absorption_at_1_per_μm_eV": 3.1, "onset_above_band_gap_eV": 0.46, "onset_of_direct_absorption_at_10_per_μm_eV": 3.35, "direct_absorption_at_589_nm_per_μm": 0, "efficiency_of_an_ideal_solar_cell_0.5_μm_thick_by_direct_absorption_percent": 2.9}, "structure": {"cell": {"a": 6.145, "b": 14.741, "c": 6.092}, "sites": [["K", "8j", 0.2265, 0.1741, 0], ["Li", "4a", 0, 0, 0.25], ["Al", "4b", 0.5, 0, 0.25], ["P", "8j", 0.2207, 0.4114, 0]], "relaxed_in": "r²SCAN", "starting_structure": "a calculated one from the Materials Project"}, "ground_state": {"method": "r²SCAN", "program": "dft", "energy_above_hull_meV_per_atom": 0, "magnetic_order": "none"}, "notes_on_the_results": {"notes": ["Every transition is moved up by 0.34 eV, which makes the least direct gap 2.98 eV, as in HSE06. The band gap in HSE06 is 2.64 eV, and without phonons nothing is absorbed between the two.", "The transition across r²SCAN's least direct gap, at a point near k = (0, 1, 0.4), is forbidden or nearly so: its Kane energy 2|p|²/m is under 0.01 eV. The first transition at that point whose mean Kane energy is 1 eV or more lies 1.05 eV higher.", "The polarisations' onsets lie close together: their spread, from where one reaches 1 per μm to where all do, is 0.06 eV.", "Up to 10 eV, the mean ε₂, smoothed, has a peak of 11 at 5.5 eV.", "Sunlight (AM1.5G) offers 4.6 mA/cm² above the band gap of 2.64 eV, of which a film 500 nm thick on a mirror, with no reflection at its front, absorbs 1.4 by direct transitions. With only the radiative loss of a perfect absorber with that gap, a film's efficiency would be 2.9%. With so indirect a gap a real film also absorbs with a phonon's help, as silicon does, and could be far more efficient."]}, "run_times": {"this_property": ["HSE06 single point with band energies (12 atoms, 32 k-points, bands at 11 k-points): 23 s on 16 vCPUs (AMD EPYC).", "r²SCAN single point with independent-particle optics, 2 runs (12 atoms, 64 k-points): 10 s (1 k-point for the optics, 24 empty bands) and 58 s (52 empty bands) on 4 vCPUs (AMD EPYC).", "Together these used 11 vCPU-minutes."]}}